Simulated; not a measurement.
{"formula": "BaZnOSe", "space_group": "Cmcm", "property": "Seebeck coefficient against doping and temperature", "of": {"carriers": "holes"}, "method": {"name": "Boltzmann equation at a constant relaxation time, on HSE06's bands with spin–orbit coupling, as our own script fitted them to its levels and r²SCAN's", "program": "The DFT code and BoltzTraP2 26.3.1", "known_error": "In our only tests with gaps over 1 eV in r²SCAN, on three oxides and TiCoSb, whose gaps reach 2.2 eV, it fell short of all 14 measured coefficients, typically by a third."}, "notes": ["BoltzTraP2 interpolated the bands from 205 k-points that symmetry leaves distinct, and misses further points near the edges by about 1 meV.", "Each mass is that of one parabolic band with as many holes and the same conductivity or Seebeck coefficient.", "The values without an axis are for grains of all orientations side by side.", "While one sign of carrier conducts, the coefficient depends on how the relaxation time changes with energy, and not on its length. The second set of values has scattering in proportion to the density of states, which in doped crystals missed measurements by more, nearly always falling short, and sometimes had the wrong sign.", "The highest power factor is sought among the dopings of 10¹⁷ to 10²¹ per cm³ that give the coefficient the carriers' own sign, and leave the Fermi level within 0.5 eV of the gap.", "Doping only moves the Fermi level in the static crystal's bands, which is crude at 10²¹ per cm³. Phonon drag and polarons are left out, and whether the crystal can be so doped or so heated isn't calculated.", "The remaining notes are on the crystal's structure and ground state.", "The gap of an oxide of Zn, Cd, In or tetravalent Sn in r²SCAN is often half the real one."], "values": {"net_doping_per_cm3": [1e+18, 1e+19, 1e+20, 1e+21], "seebeck_coefficient_microvolt_per_K": {"300 K": [463, 270, 108, 32], "600 K": [563, 366, 183, 65], "900 K": [626, 428, 238, 97]}, "seebeck_coefficient_with_scattering_by_density_of_states_microvolt_per_K": {"300 K": [400, 210, 63, 1], "600 K": [496, 300, 121, 12], "900 K": [553, 355, 167, 31]}, "seebeck_coefficient_by_axis_microvolt_per_K": {"a": {"300 K": [461, 268, 111, 41], "600 K": [570, 374, 193, 91], "900 K": [647, 450, 263, 135]}, "b": {"300 K": [466, 273, 110, 21], "600 K": [563, 366, 181, 40], "900 K": [617, 419, 227, 67]}, "c": {"300 K": [463, 269, 106, 32], "600 K": [561, 364, 181, 63], "900 K": [622, 425, 235, 90]}}, "conductivity_over_relaxation_time_1e18_per_ohm_m_s": {"300 K": [0.041, 0.41, 3.6, 23], "600 K": [0.035, 0.35, 3.3, 22], "900 K": [0.031, 0.3, 2.9, 21]}, "conductivity_over_relaxation_time_by_axis_1e18_per_ohm_m_s": {"a": {"300 K": [0.02, 0.19, 1.7, 13], "600 K": [0.017, 0.17, 1.6, 13], "900 K": [0.016, 0.16, 1.5, 14]}, "b": {"300 K": [0.02, 0.2, 1.9, 11], "600 K": [0.018, 0.18, 1.7, 10], "900 K": [0.015, 0.15, 1.4, 9.1]}, "c": {"300 K": [0.084, 0.82, 7.4, 45], "600 K": [0.071, 0.7, 6.5, 43], "900 K": [0.061, 0.6, 5.7, 41]}}, "fermi_level_below_the_valence_band_top_eV": {"300 K": [-0.07, -0.01, 0.08, 0.33], "600 K": [-0.21, -0.09, 0.05, 0.31], "900 K": [-0.37, -0.19, 0.0, 0.29]}, "conductivity_mass_in_electron_masses": {"300 K": [0.68, 0.69, 0.77, 1.2], "600 K": [0.8, 0.8, 0.86, 1.3], "900 K": [0.92, 0.93, 0.97, 1.3]}, "seebeck_mass_in_electron_masses": {"300 K": [0.79, 0.8, 0.85, 1.1], "600 K": [0.86, 0.86, 0.89, 1.1], "900 K": [0.93, 0.93, 0.96, 1.2]}, "highest_power_factor_over_relaxation_time_1e10_W_per_m_K2_s": {"300 K": 4.3, "600 K": 12, "900 K": 21}, "doping_at_that_power_factor_per_cm3": {"300 K": 6e+19, "600 K": 2e+20, "900 K": 5e+20}, "seebeck_coefficient_at_that_power_factor_microvolt_per_K": {"300 K": 137, "600 K": 140, "900 K": 134}, "gap_of_these_bands_eV": 2.96}, "structure": {"cell": {"a": 4.082, "b": 13.255, "c": 6.187}, "sites": [["Ba", "4c", 0, 0.3977, 0.25], ["Zn", "4c", 0, 0.0932, 0.25], ["O", "4a", 0, 0, 0], ["Se", "4c", 0, 0.6934, 0.25]], "relaxed_in": "r²SCAN", "starting_structure": "a calculated one from the Open Quantum Materials Database"}, "ground_state": {"method": "r²SCAN", "program": "dft", "energy_above_hull_meV_per_atom": 25, "magnetic_order": "none"}, "notes_on_the_results": {"notes": ["The bands are r²SCAN's, corrected by a fit to HSE06's own levels at 43 k-points. Near the edges the fit misses a point that is left out of it by about 4 meV, on average.", "The bands have a gap of 2.96 eV, against a gap of 2.38 eV in r²SCAN with spin–orbit coupling.", "Within 0.3 eV of their top, the valence bands have maxima at Γ (one valley)."]}, "run_times": {"this_property": ["r²SCAN+SOC single point with band energies, 6 runs (8 atoms, 72 k-points): from 5 s (bands at 12 k-points) to 20 s (bands at 89 k-points) on 16 vCPUs, summing to 70 s.", "r²SCAN+SOC single point with band energies (8 atoms, 72 k-points, bands at 4 k-points): 19 s on 4 vCPUs (Intel Xeon).", "Gaussian-process model of a hybrid's correction to the bands, 3 runs: 1 s each on 4 vCPUs (Intel Xeon), summing to 3 s.", "HSE06+SOC single point with band energies, 2 runs (8 atoms, 36 k-points, light settings): 99 s (bands at 13 k-points) and 2.6 min (bands at 18 k-points) on 16 vCPUs (Intel Xeon).", "BoltzTraP2, band interpolation and Boltzmann transport (8 atoms, 6 bands, 205 irreducible k-points): 10 s on 4 vCPUs (Intel Xeon).", "BoltzTraP2, band interpolation and search for valleys (8 atoms, 6 bands, 205 irreducible k-points): 7 s on 4 vCPUs (Intel Xeon).", "Together these used 89 vCPU-minutes."]}}